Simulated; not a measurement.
{"formula": "Ni2P", "space_group": "P-62m", "property": "relaxed structure and ground state", "method": {"name": "LAK", "program": "VASP 6.6.1", "in_general": "The crystal is relaxed with density functional theory in VASP, a plane-wave PAW code, using LAK, a meta-GGA functional, with spin. DFT starts from a learned potential's guess (PET-MAD or PET-OMat) where that lies near the starting structure, and from the starting structure too where the guess goes far. A few collinear magnetic orders are tried wherever a moment survives, and the relaxation keeps the starting symmetry unless such an order lowers it. All this is at 0 K, for perfectly ordered crystals, without zero-point energy, spin–orbit coupling, a Hubbard U or long-range dispersion forces. VASP gives the energies, forces and stresses, and our own optimiser moves the atoms and the cell, with the stress corrected for the finite cutoff."}, "values": {"volume_Å3_per_atom": 11.25, "density_g_per_cm3": 7.3, "formation_energy_eV_per_atom": -0.4, "band_gap_eV": 0.0, "magnetic_order": "none"}, "structure": {"cell": {"a": 5.868, "c": 3.395}, "sites": [["Ni", "3f", 0.4066, 0, 0], ["Ni", "3g", 0.7433, 0, 0.5], ["P", "1a", 0, 0, 0], ["P", "2d", "1/3", "2/3", 0.5]], "relaxed_in": "LAK", "starting_structure": "a measured one from the Crystallography Open Database", "before_relaxation": {"space_group": "P-62m", "cell": {"a": 5.859, "c": 3.382}, "sites": [["Ni", "3f", 0.4043, 0, 0], ["Ni", "3g", 0.7425, 0, 0.5], ["P", "1a", 0, 0, 0], ["P", "2d", "1/3", "2/3", 0.5]]}}, "measured": ["Measured at an unlisted temperature: a = 5.859 Å and c = 3.382 Å (Arkiv foer Kemi 23, 335, 1965; COD 1537576). The relaxed volume is 0.7% larger. In the measured cell, the relaxed fractional coordinates put every atom within 0.02 Å of its measured place."], "notes_on_the_results": {"notes": ["Relaxed Ni₂P: space group P-62m, 9 atoms in the primitive cell, 11.25 Å³ per atom, 7.30 g/cm³", "Neighbours: Ni1 has 5 P (1 at 2.39 and 4 at 2.46 Å) and 6 Ni (2 at 2.60 and 4 at 2.69 Å). Ni2 has 4 P (2 at 2.22 and 2 at 2.27 Å) and 8 Ni (2 at 2.60, 2 at 2.61 and 4 at 2.69 Å) [NiP₄ tetrahedron, angles 97 to 115°]. P1 has 9 Ni (6 at 2.27 and 3 at 2.39 Å) [PNi₉ tricapped trigonal prism]. P2 has 9 Ni (3 at 2.22 and 6 at 2.46 Å) [PNi₉ tricapped trigonal prism].", "Formation energy: −0.400 eV per atom, from ferromagnetic fcc Ni (space group Fm-3m) and black P (space group Cmce; measured enthalpies usually start from red P or else from white P, which lies higher).", "Magnetism: no moments. No lower state came from starting with parallel spins.", "Band gap (LAK): none, so it is a metal. The density of states at the Fermi level, averaged over about 0.1 eV, is 0.62 per eV per atom."]}, "run_times": {"this_calculation": ["VASP, LAK single point, 4 runs (9 atoms): from 2.3 min (96 k-points, spin-polarised, light settings) to 6.1 min (360 k-points, spin-polarised, light settings) on 4 vCPUs (AMD EPYC), summing to 16 min.", "The learned potential PET-OMat, finite-difference Hessian to precondition DFT's relaxation (9 atoms): 9 s on 4 vCPUs (AMD EPYC).", "VASP, LAK relaxation (9 atoms, 225 k-points, 9 steps): 9.2 min on 16 vCPUs (AMD EPYC).", "VASP, LAK single point with band energies (9 atoms, 588 k-points, bands at 120 k-points): 3.7 min on 16 vCPUs (Intel Xeon).", "Together these used 4.5 vCPU-hours."]}}